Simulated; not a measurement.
{"formula": "KSbO3", "space_group": "Fd-3m", "property": "lattice thermal conductivity", "of": {"temperature_K": 300}, "method": {"name": "the phonons' Boltzmann equation with three-phonon, four-phonon and isotope scattering, and wave-like tunnelling between branches, on forces from r²SCAN", "program": "The DFT code, phono3py 4.13 and FourPhonon 1.3, with our own scripts for the force constants", "known_error": "In our test of r²SCAN near 300 K on 44 crystals that are bonded in three dimensions, it lay typically 13% above single crystals' measured values and 50% above polycrystals', and one in ten was off by a factor of 2."}, "notes": ["The crystal is taken as perfectly ordered, and any mixing of its elements on one kind of site, as in a solid solution, would usually lower the conductivity, and greatly if their masses differ widely.", "The conductivity is a mean over directions, for the perfect lattice as it is at 0 K, whether or not that survives to this temperature.", "The force constants were fitted to the forces in 34 randomly displaced supercells, with Born charges found by perturbation theory with r²SCAN.", "The strongest bonds set the cubic forces' share, which says little of a loosely held atom.", "The carriers' medians are weighted by the heat that each mode carries, and that of the free path needn't be the product of the other two. These medians follow whichever modes still carry the heat, so more scattering can raise them.", "Branches are counted from the lowest at each wavevector.", "The phonons' mesh has 343 wavevectors, and a listed mode's share of the heat is that of all its equivalent wavevectors together. The modes nearest Γ also stand for the longer waves that the mesh misses, so their shares, and those of the lowest frequencies, depend on the mesh. The four-phonon rates are sampled at random, so the lifetime and share of a mode that is scattered mostly that way can be far off.", "Tunnelling between branches is in the conductivity, and is left out of the shares of the heat and of the medians.", "Wavevectors q are in the reciprocal axes of the conventional cell.", "The values leave out spin–orbit coupling.", "The remaining notes are on the crystal's structure and ground state.", "A real form can lie above another if it is made at high pressure or temperature. DFT can also misrank two forms, as r²SCAN puts rutile above anatase, and hcp Co above bcc.", "The gap in r²SCAN is typically 20 to 30% too narrow, by our tests."], "caution": "Some of these results are doubtful; see the notes after them.", "structure": {"origin_choice": 2, "cell": {"a": 10.491}, "sites": [["K", "16c", 0, 0, 0], ["Sb", "16d", 0.5, 0.5, 0.5], ["O", "48f", 0.4305, 0.125, 0.125]], "relaxed_in": "r²SCAN", "starting_structure": "a calculated one from the Materials Project"}, "values": {"conductivity_W_per_m_K": 3.3, "isotopically_pure_conductivity_W_per_m_K": 3.3, "conductivity_in_100_nm_grains_W_per_m_K": 2.9, "frequency_below_which_heat_is_carried_in_100_nm_grains_cm-1": {"50%": 109, "90%": 395}, "percent_of_heat_by_the_lowest_three_branches_in_100_nm_grains": 9, "lattice_thermal_diffusivity_mm2_per_s": 1.5, "isochoric_heat_capacity_MJ_per_m3_K": 2.23, "heat_carriers": {"median_free_path_nm": 8.6, "median_speed_km_per_s": 2.7, "median_lifetime_ps": 2.8, "percent_of_heat_capacity_that_carries_half_the_heat": 2.6}, "frequency_below_which_heat_is_carried_cm-1": {"50%": 103, "90%": 349}, "percent_of_heat_by_frequency_cm-1": {"0 to 100": 48, "100 to 200": 29, "200 to 300": 9, "300 to 400": 5, "400 to 500": 2, "500 to 600": 3, "over 600": 4}, "percent_of_heat_by_branch": {"1": 3, "2": 3, "3": 5, "4": 9, "5": 16, "6": 21, "7 to 60": 42}, "modes_that_carry_the_most_heat": [{"branch": 6, "at": "q = (1/7, 1/7, 1/7)", "equivalent_wavevectors": 8, "frequency_cm-1": 62, "speed_km_per_s": 6.2, "lifetime_ps": 6.7, "percent_of_heat": 5.5}, {"branch": 6, "at": "q = (2/7, 0, 0)", "equivalent_wavevectors": 6, "frequency_cm-1": 65, "speed_km_per_s": 5.9, "lifetime_ps": 9.1, "percent_of_heat": 4.6}, {"branch": 5, "at": "q = (4/7, 2/7, 2/7)", "equivalent_wavevectors": 24, "frequency_cm-1": 84, "speed_km_per_s": 3.7, "lifetime_ps": 7.1, "percent_of_heat": 3.8}, {"branch": 6, "at": "q = (3/7, 1/7, 1/7)", "equivalent_wavevectors": 24, "frequency_cm-1": 103, "speed_km_per_s": 5.5, "lifetime_ps": 2.6, "percent_of_heat": 3.5}, {"branch": 1, "at": "q = (1/7, 1/7, 1/7)", "equivalent_wavevectors": 8, "frequency_cm-1": 29, "speed_km_per_s": 2.8, "lifetime_ps": 19, "percent_of_heat": 3.2}, {"branch": 2, "at": "q = (1/7, 1/7, 1/7)", "equivalent_wavevectors": 8, "frequency_cm-1": 29, "speed_km_per_s": 2.8, "lifetime_ps": 19, "percent_of_heat": 3.2}, {"branch": 5, "at": "q = (3/7, 1/7, 1/7)", "equivalent_wavevectors": 24, "frequency_cm-1": 65, "speed_km_per_s": 3.9, "lifetime_ps": 4.2, "percent_of_heat": 2.9}, {"branch": 6, "at": "q = (2/7, 2/7, 0)", "equivalent_wavevectors": 12, "frequency_cm-1": 90, "speed_km_per_s": 5.6, "lifetime_ps": 3.2, "percent_of_heat": 2.5}], "heat_capacity_weighted_anharmonic_linewidth_percent_of_frequency": 2.9, "cubic_forces_at_classical_thermal_displacements_percent_of_harmonic": 15, "four_phonon_percent_of_heat_carrying_phonons_scattering": 16, "tunnelling_percent_of_conductivity": 13}, "ground_state": {"method": "r²SCAN", "program": "dft", "energy_above_hull_meV_per_atom": 20, "magnetic_order": "none"}, "notes_on_the_results": {"notes": ["The conductivity would be 30% higher without four-phonon scattering, and unchanged in the relaxation-time approximation.", "Our own correction for the longest sound waves, which phono3py's mesh samples poorly, gives 8% of the conductivity.", "The grains' walls are taken to scatter every phonon. The conductivity in grains includes 0.43 W/(m K) of tunnelling, which was calculated again with the walls' scattering added to the modes' widths.", "Tunnelling isn't calculated again for the mean values without four-phonon scattering and with one isotope of each element, but is held at 0.43 W/(m K).", "By the fitted force constants, the lowest optical mode at Γ is 41 cm⁻¹, with 92% of its kinetic energy on K; and the lowest mode of the waves that double the cell, at L, is 37 cm⁻¹, moving the atoms mostly across the wavevector, with 99% of its kinetic energy on K. Under 40 cm⁻¹ the fit can be off by tens of cm⁻¹, and can hide a weak instability. A mode can be low because its atoms are heavy, so these shares needn't show which atom is held most loosely.", "A separate calculation of its harmonic spectrum, by frozen waves, found no imaginary mode at its own wavevectors.", "The remaining notes are on the crystal's structure and ground state.", "The crystal lies 20 meV per atom above another structure of this formula, a measured one (COD 1011292) in space group Pn-3."]}, "run_times": {"this_property": ["Drawing of randomly displaced supercells: 1 s on 4 vCPUs (AMD EPYC).", "r²SCAN single point, 24 runs: from 6 s (100 atoms, 2 k-points) to 29 s (100 atoms, 2×2×2 k-mesh) on 16 vCPUs, summing to 4.1 min.", "r²SCAN single point, 14 runs: from 24 s to 29 s (both of those: 60 atoms, 4 k-points) on 4 vCPUs (Intel Xeon), summing to 6.0 min.", "r²SCAN DFPT permittivity and Born charges with their ground state (20 atoms, 4×4×4 k-mesh, further k-points of its own for the field's response): 12 s on 16 vCPUs (AMD EPYC).", "phono3py and FourPhonon, phonon Boltzmann transport with three-phonon scattering and randomly sampled four-phonon processes, after a fit of force constants to given forces (20 atoms, 343 three-phonon q-points): 82 s on 16 vCPUs (AMD EPYC).", "Together these used 1.9 vCPU-hours."]}}